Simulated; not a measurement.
{"material": "amorphous Hf₅₀Ba₂₄Si₁₈Zr₈ oxynitride with 22% N", "nominal_atomic_percent": {"Ba": 9.28, "Hf": 19.34, "N": 13.49, "O": 47.83, "Si": 6.96, "Zr": 3.09}, "how_its_cells_were_made": "The learned potential PET-MAD-S 1.6 cooled 6 melts of about 101 atoms (starting temperature 4400 to 4500 K) at 97 to 99 K/ps, with its pressure corrected to DFT's, to 45% of their starting temperature, and then to 300 K in a few ps. VASP, in r²SCAN+rVV10 without spin, then relaxed each glass's atoms and volume at 0 K. Springs kept the hot anions from pairing. So fast a quench leaves more disorder than a real glass has, and the composition may really crystallise or unmix.", "cell": "Number 2 of 6. One cell's values scatter about the glass's.", "atoms_in_the_cell": {"Ba": 9, "Hf": 20, "N": 14, "O": 48, "Si": 7, "Zr": 3}, "structure": {"method": "A learned potential's quench, last relaxed in r²SCAN+rVV10 by our DFT code.", "cubic_cell_side_angstrom": 11.488, "positions_angstrom": {"Ba": [[9.36, 7.74, 10.93], [1.65, 1.69, 1.73], [0.71, 0.52, 6.34], [5.42, 7.29, 8.39], [8.74, 2.21, 0.19], [7.46, 2.65, 7.7], [9.26, 10.18, 2.52], [4.33, 3.09, 10.11], [9.28, 3.23, 3.65]], "Hf": [[6.18, 0.26, 3.47], [8.91, 11.04, 9.33], [1.68, 6.54, 10.2], [0.74, 8.14, 4.45], [11.24, 10.72, 11.13], [7.49, 10.59, 6.15], [6.98, 6.17, 2.42], [4.76, 7.02, 0.32], [5.15, 11.04, 8.66], [3.0, 5.22, 2.5], [4.24, 9.97, 5.97], [4.22, 1.75, 5.72], [5.75, 5.07, 5.45], [5.68, 3.09, 2.25], [11.15, 8.46, 7.53], [2.43, 9.64, 9.77], [5.56, 11.33, 0.32], [7.17, 5.18, 10.87], [2.78, 6.08, 5.85], [4.49, 7.69, 3.73]], "N": [[1.07, 2.61, 8.63], [5.94, 9.77, 7.28], [1.37, 0.05, 9.97], [9.76, 6.92, 7.2], [4.64, 9.82, 3.83], [2.28, 7.02, 3.64], [6.77, 7.08, 0.45], [7.33, 5.77, 6.63], [1.02, 9.06, 11.35], [2.61, 4.89, 9.67], [4.85, 6.24, 2.21], [10.14, 9.6, 8.81], [10.32, 0.96, 9.75], [6.36, 7.08, 4.35]], "O": [[11.38, 3.99, 5.29], [7.01, 4.35, 1.26], [9.22, 5.01, 11.48], [10.41, 7.13, 4.51], [7.07, 3.39, 10.0], [0.88, 6.95, 6.15], [8.55, 9.05, 5.58], [1.93, 9.78, 2.96], [8.36, 0.25, 7.46], [5.58, 3.2, 6.1], [4.73, 1.28, 7.85], [0.27, 9.52, 5.89], [3.88, 5.15, 4.45], [4.4, 5.71, 6.89], [7.94, 6.21, 9.22], [0.24, 5.34, 8.81], [8.71, 5.73, 3.7], [6.66, 10.66, 1.78], [3.45, 7.84, 10.27], [7.93, 11.41, 4.34], [4.79, 1.81, 3.71], [11.15, 0.14, 1.31], [5.69, 0.15, 5.51], [10.67, 5.44, 2.21], [5.61, 1.73, 0.55], [0.06, 6.16, 11.4], [3.76, 8.67, 1.62], [3.82, 3.62, 1.57], [7.26, 1.81, 2.63], [11.29, 8.02, 2.53], [3.06, 0.03, 5.73], [11.18, 3.39, 0.68], [1.25, 8.08, 8.76], [6.74, 11.33, 10.0], [9.41, 4.39, 7.6], [2.49, 6.37, 0.79], [3.87, 11.34, 1.67], [2.36, 2.61, 5.43], [4.21, 10.55, 10.44], [1.79, 4.69, 7.02], [3.39, 10.02, 8.0], [8.8, 7.58, 2.2], [9.19, 10.37, 11.28], [6.46, 4.33, 3.69], [1.61, 3.94, 3.27], [3.68, 8.01, 5.73], [0.24, 1.8, 4.06], [5.19, 5.49, 10.55]], "Si": [[0.45, 1.37, 9.48], [9.99, 6.74, 2.95], [10.73, 4.92, 0.62], [3.53, 10.05, 2.57], [1.52, 4.24, 8.62], [1.07, 3.11, 4.55], [8.58, 5.82, 7.77]], "Zr": [[8.29, 7.11, 5.28], [1.6, 8.11, 1.52], [11.16, 5.28, 6.85]]}}, "density": {"method": "The volume that VASP's r²SCAN+rVV10 gave after the learned potential's quench.", "known_error": "It was 4% from the measured density (root mean square) in 45 oxide glasses and dense films.", "g_per_cm3": 6.83}, "thermal_conductivity": {"method": "Calculated by the harmonic theory of Allen and Feldman, in r²SCAN+rVV10 without spin, by our plane-wave PAW DFT code. That relaxed the cell's atoms again at its volume, to 0.003 eV/Å, and found its force constants by perturbation theory, at 500 eV and Γ. They were interpolated to 4×4×4 wavevectors, with the long-ranged forces of the Born charges. A mode's diffusivity sums its couplings to the others by the heat flux, and we gave that sum's delta function a Gaussian's standard deviation of 1.1 meV, which is four spacings of the lower half of the modes. The modes have Bose–Einstein statistics, and the structure is frozen at every temperature. Anharmonicity, the long free paths of sound waves, any electrons' heat and a film's interfaces are left out.", "known_error": "It usually reads low, and it failed its check on films. For about 55 bulk oxide glasses at room temperature, it gave a median 0.8 of the measured value, and 0.65 to 1.1 for eight in ten. About a quarter of those were measured as diffusivities, which we multiplied by our own heat capacities. For 19 oxide and nitride films the median was 0.8 too, but that range was 0.5 to 1.6, and it predicted the changes between one laboratory's films no better than assuming none. In–Zn and In–Ga–Zn oxides read 0.45 to 0.75, and no oxide of Hf or Zr could be checked. Other temperatures are nearly unchecked, and the cold values can be much lower still, as Si₃N₄'s was at 100 K.", "at_300_k_w_per_m_k": 0.573, "along_x_y_and_z_at_300_k_w_per_m_k": [0.555, 0.54, 0.623], "by_temperature_w_per_m_k": {"100 K": 0.32, "150 K": 0.414, "200 K": 0.484, "250 K": 0.536, "300 K": 0.573, "400 K": 0.62, "500 K": 0.647, "600 K": 0.664}}, "dielectric_response": {"method": "Perturbation theory in r²SCAN+rVV10 by our DFT code, on a shifted 2×2×2 mesh, with the ions' part from the harmonic modes at Γ. One soft mode can dominate that part in a cell.", "known_error": "These weren't themselves checked against measurements. In 356 oxide cells both constants were a median 2% above those of a method in VASP, whose static constant erred by about 25% against measured oxides. That one was 1.6 to 1.8 times too high for five of nine films with much La or Zr, and only 0.4 to 0.6 of the four highest measured constants, those of Nb₂O₅, SrTa₂O₆, LaLuO₃ and a bismuth borate.", "electronic_dielectric_constant": 4.11, "static_dielectric_constant": 15.5, "mean_born_charges_e": {"Ba": 2.83, "Hf": 4.47, "N": -2.8, "O": -2.33, "Si": 3.2, "Zr": 4.65}}, "run_times": ["r²SCAN+rVV10 relaxation, perturbation theory with a field and Allen–Feldman sums in our DFT code (101 atoms): 848 s on 16 vCPUs (AMD EPYC)."]}